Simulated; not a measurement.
{"film": "amorphous In–Zn oxide (In:Zn = 5:1)", "defect": "one added H", "series": "Added H atoms in amorphous In–Zn oxide (In:Zn = 5:1), from site to site", "method": "Plane-wave PAW DFT in our DFT code, at the one k-point (¼, ¼, ¼) and at the film's own fixed lattice. r²SCAN found the structures, with the middle of a smooth cutoff at 330 eV in the searches and then at 540 eV. HSE06, DD-PBE0 and HISS are single points at those structures, at 510 eV. DD-PBE0 has 1/ε∞ = 0.244 of exact exchange, by the film's calculated ε∞, and HISS is a double range-separated hybrid. An even number of electrons was relaxed without spin, and then tested for a lower magnetic state in r²SCAN, but in the hybrids only at saddles with a narrow gap. \"HSE06, relaxed\" is no single point, but has each structure converged again in HSE06. At each charge DFT relaxed starting structures about the site, and for a full shell that stayed there a learned potential proposed more. The lowest form at the site was taken, which needn't be the lowest in the cell. Where hops were searched, it then settled, step by step, into any lower minimum that it reaches with its electrons kept, either over less than 0.2 eV or, if that minimum is no hop away, by a way no higher than its lowest hop. Values are for the settled form unless they say otherwise. H was searched throughout one sphere, of radius 3.5 Å about an O, so its forms lie at different places. At +1 it's a hydroxyl. At −1 it was searched as H⁻ on metal, and separately as a hydroxyl beside two electrons that metals trap within 4.2 Å of the H, and a level takes the lower of those in each method unless it says otherwise. That second search mostly began by drawing two metals together as the O between them made way. It had no learned potential, hops or settling, so how fast its form arises is unknown, and charge 0 wasn't started from it. A hop moves an O or H by over 1.5 Å to another site, or changes what an H is bonded to. It keeps any trapped electrons at every minimum and saddle on its way, and in r²SCAN has a barrier back of at least 0.15 eV. Its barrier is r²SCAN's highest saddle over the start, with no zero-point energy or correction for images. Where it has several, those within 0.1 eV of that one were tested too, and some lower ones, as where its prefactor is large. Its rate adds the waiting time over any of them that lengthens the wait by a quarter or more in some method. An untested one may still be the slowest. A rate is along that one way, and counts no time in any minimum but the start. A hop's end may fall further. A single hop may be undone, so these aren't the activation energies of diffusion. Climbing-image nudged elastic bands (NEBs) ran towards the likeliest neighbouring minima. A saddle was sought at each hump, and any that converged was relaxed down both sides, until saddles, or NEBs with no hump, joined the two ends, or a few rounds had run. The lowest hops found are given, with each sort of end in turn. Rates are from harmonic transition-state theory with quantum modes and no thermal expansion, times Skodje and Truhlar's tunnelling factor for a parabolic barrier. A prefactor is one saddle's rate divided by exp(−barrier/kT), so it includes the zero-point energy, which the barrier leaves out. Every method's rate has r²SCAN's prefactor, in which any other mode within 15 cm⁻¹ of zero counts as 15. The modes are the whole cell's, at the lower cutoff. Structures and charges are r²SCAN's. In, Ga and Zn count as bonded to O within 2.65, 2.35 and 2.5 Å, and to H within 2.45, 2.2 and 2.25. A bond to O is broken or made if it passes that by 0.15 Å on both sides. Coordinates are in Å from the O, the vacant site, the H or the middle of two H.", "film's_making": "The film is modelled by 7 cubic, periodic and stoichiometric cells of 174 atoms, with no surface and no hydrogen of their own. A learned potential cooled each from a melt, at 30 K/ps from 1,900 to 700 K, at no pressure. Most compositions were cooled more slowly, but those like this one then tend to crystallise. 1 more of this film's cells was dropped for beginning to crystallise. r²SCAN relaxed the cells to zero pressure, though a cube keeps a shear stress of about 1 GPa, and aged them: it put a vacancy (neutral, and +2) or a proton at each O, or a hydride beside each metal atom, relaxed, undid that and relaxed again, and kept any form that was over 0.04 eV lower with no O–O or metal–metal bond. A wider search can still find lower ones. A sputtered or ALD film isn't made so, and its structure may differ.", "known_errors": "At 34 sites r²SCAN's search was repeated with twice the effort and another seed. Of their 50 lowest barriers, 37 stayed within 0.05 eV. The rest moved by a median of 24%, and three several-fold, mostly as the defect began in another form. At the full cutoff and with opposite finite differences, 12 hops' r²SCAN prefactors moved by 0.08 of a decade (root mean square; 20%), but the harmonic approximation itself wasn't tested. Converged again in cells eight times as large, in r²SCAN at the lower cutoff, 61 barriers moved by 0.10 eV (root mean square; 12% of their mean), and most where the defect rearranges the film widely. Nine more had saddles whose filled level lay over r²SCAN's conduction edge or within 0.3 eV of it, and at least four of those ionised. Even with their electrons kept at the defect, the nine fell by 25% on average (17% in HSE06 at those structures), and two by over 75%. At the same structures, 31 r²SCAN barriers differed in VASP by 0.05 eV (root mean square; 6%). Against the RPA at the same structures, 36 barriers of defects with H were on average 12% lower in r²SCAN, and 7 to 8% in HSE06 and DD-PBE0, while HISS's scattered by 12%. For 24 of bare vacancies, the root mean square difference was 5% in HSE06 and DD-PBE0, 10% in r²SCAN and 14% in HISS. ", "lab_check": "We found no measurement of single hops in a film, or of H⁻'s, so only H⁺'s long-range diffusion was tested. For H⁺ in crystalline In₂O₃, HSE06's diffusivity at 450 °C was 6 times the measured one, within our bar of 30 times, but its activation energy was 44% (0.21 eV) too high, which misses our bar of 25%. In amorphous InGaZnO₄, HSE06's diffusivity (a geometric mean of eight cells) was off from four measured ones by a factor of 12 (from the logarithms' root mean square), within the bar of 30, being about 12 times too low at 100 °C and 19 times too high at 400. Its activation energy was 54% (0.44 eV) over the slope through those four, which misses the bar of 25%, and the other methods' were 46 to 68% over. The search was widened after the first comparison, in which HSE06 had a factor of 14 and 61%. The four are from one study, by way of a later paper's figure, of films rich in H whose ratio we took to be 1:1:1, and don't lie on one line: deuterium's slope up to 200 °C is 0.89 eV, and H's from 300 °C is 1.29. In crystalline ZnO, where we set no bar as measured slopes disagree, HSE06's diffusivity at 300 °C was about 85 times two measured ones, which traps may lower. Models of films' anneals and transistors' drift that were built on like calculations have missed their tests against measurements.", "cell": {"atoms": "In60 Zn12 O102", "side_Å": 13.24, "film's_density_g/cm³": 6.63}, "site": "cell 3, site 164, an O that was chosen at random, apart from its cell's others", "charges": [{"charge": "+1", "start": {"hydrogen_is": "a hydroxyl", "hydrogen": [{"nearest_O_Å": 0.992, "next_O_Å": 1.75, "between_those_O_Å": 2.7, "nearest_O's_metals": "Zn at 2.04 Å (5 O), In at 2.23 Å (5 O), In at 2.36 Å (6 O)", "Bader_charge_e": 0.6}]}, "search": "17 relaxations at neighbouring places, 17 NEBs and 19 saddles", "hops": [{"hop": "the proton moves to another O", "saddles_on_the_way": 1, "H_moves_Å": [3.74], "film's_change": {"furthest_move": "O by 0.75 Å", "move_over_0.5_Å": "1 O and 1 In", "bonds_broken": "2 In–O", "bonds_made": "1 In–O"}, "saddle": {"its_unstable_mode_moves_most": "H", "hydrogen": [{"nearest_O_Å": 1.17, "next_O_Å": 1.27, "between_those_O_Å": 2.41, "nearest_O's_metals": "In at 2.23 Å (6 O), In at 2.25 Å (5 O), In at 2.33 Å (6 O)", "Bader_charge_e": 0.6}], "atoms_within_3.5_Å_of_the_moving_H_xyz": "H 0.00 0.00 0.00; O -0.69 -0.92 0.21; O 0.96 0.71 -0.42; In 0.39 -1.35 -1.70; In 1.01 -1.64 1.64; In 0.47 2.60 0.42; O -0.07 -0.22 2.81; In -2.07 -0.50 1.93; O -0.55 0.07 -2.97; O 1.58 -2.65 -0.15; Zn 2.58 0.94 -1.53; O -0.67 2.93 -1.35; O 3.10 -0.44 1.25; O -1.46 2.81 1.37; O -3.09 0.99 -1.25", "imaginary_wavenumber_cm⁻¹": 802}, "end": {"hydrogen_is": "a hydroxyl", "hydrogen": [{"nearest_O_Å": 1.002, "next_O_Å": 1.68, "between_those_O_Å": 2.65, "nearest_O's_metals": "In at 2.22 Å (6 O), In at 2.29 Å (5 O), In at 2.34 Å (6 O)", "Bader_charge_e": 0.61}]}, "end_over_the_start_eV": {"r²SCAN": 0.44, "HSE06": 0.43, "DD-PBE0": 0.43, "HISS": 0.45, "HSE06, relaxed": 0.42}, "barrier_eV": {"r²SCAN": 0.85, "HSE06": 0.88, "DD-PBE0": 0.88, "HISS": 0.96, "HSE06, relaxed": 0.88}, "barrier's_range_across_methods": {"eV": 0.1, "percent_of_their_mean": 12}, "zero-point_change_eV": -0.14, "rates": {"100 °C": {"prefactor_THz": 1300.0, "log10_of_the_rate_per_second": {"r²SCAN": 3.6, "HSE06": 3.2, "DD-PBE0": 3.2, "HISS": 2.2, "HSE06, relaxed": 3.3}, "range_in_decades": 1.4, "H's_rate_over_D's": 4.3}, "250 °C": {"prefactor_THz": 390.0, "log10_of_the_rate_per_second": {"r²SCAN": 6.4, "HSE06": 6.1, "DD-PBE0": 6.1, "HISS": 5.4, "HSE06, relaxed": 6.1}, "range_in_decades": 1.0, "H's_rate_over_D's": 2.8}, "400 °C": {"prefactor_THz": 210.0, "log10_of_the_rate_per_second": {"r²SCAN": 7.9, "HSE06": 7.7, "DD-PBE0": 7.7, "HISS": 7.2, "HSE06, relaxed": 7.8}, "range_in_decades": 0.8, "H's_rate_over_D's": 2.2}}}, {"hop": "the proton moves to another O", "saddles_on_the_way": 1, "H_moves_Å": [1.2], "film's_change": {"furthest_move": "O by 0.53 Å", "move_over_0.5_Å": "1 O", "bonds_broken": "1 In–O"}, "saddle": {"its_unstable_mode_moves_most": "H", "hydrogen": [{"nearest_O_Å": 1.182, "next_O_Å": 1.31, "between_those_O_Å": 2.41, "nearest_O's_metals": "In at 2.11 Å (5 O), In at 2.20 Å (5 O), In at 2.30 Å (6 O)", "Bader_charge_e": 0.6}], "atoms_within_3.5_Å_of_the_moving_H_xyz": "H 0.00 0.00 0.00; O 0.17 0.79 0.86; O -0.44 -0.27 -1.21; In -1.25 1.68 -0.56; O 1.90 -1.42 0.22; In 2.45 0.53 0.64; Zn 1.07 0.04 -2.45; In -0.65 0.26 2.73; O 2.13 1.41 -1.27; O -1.72 -1.44 1.93; In -0.91 -3.02 0.73; In -1.21 -2.06 -2.31; Zn 1.81 -2.51 -1.48; O -2.91 1.76 0.71; O -2.52 -2.29 -0.66", "imaginary_wavenumber_cm⁻¹": 1048}, "end": {"hydrogen_is": "a hydroxyl", "hydrogen": [{"nearest_O_Å": 0.991, "next_O_Å": 1.99, "between_those_O_Å": 2.7, "nearest_O's_metals": "In at 2.14 Å (5 O), In at 2.23 Å (5 O), In at 2.43 Å (6 O)", "Bader_charge_e": 0.61}]}, "end_over_the_start_eV": {"r²SCAN": 0.81, "HSE06": 0.75, "DD-PBE0": 0.75, "HISS": 0.71, "HSE06, relaxed": 0.73}, "barrier_eV": {"r²SCAN": 0.99, "HSE06": 0.94, "DD-PBE0": 0.95, "HISS": 0.94, "HSE06, relaxed": 0.94}, "barrier's_range_across_methods": {"eV": 0.06, "percent_of_their_mean": 6}, "zero-point_change_eV": -0.09, "rates": {"100 °C": {"prefactor_THz": 140.0, "log10_of_the_rate_per_second": {"r²SCAN": 0.7, "HSE06": 1.4, "DD-PBE0": 1.3, "HISS": 1.4, "HSE06, relaxed": 1.5}, "range_in_decades": 0.8, "H's_rate_over_D's": 4.2}, "250 °C": {"prefactor_THz": 48.0, "log10_of_the_rate_per_second": {"r²SCAN": 4.1, "HSE06": 4.6, "DD-PBE0": 4.5, "HISS": 4.6, "HSE06, relaxed": 4.7}, "range_in_decades": 0.6, "H's_rate_over_D's": 2.8}, "400 °C": {"prefactor_THz": 28.0, "log10_of_the_rate_per_second": {"r²SCAN": 6.0, "HSE06": 6.4, "DD-PBE0": 6.3, "HISS": 6.4, "HSE06, relaxed": 6.4}, "range_in_decades": 0.4, "H's_rate_over_D's": 2.3}}}, {"hop": "the proton moves to another O", "saddles_on_the_way": 3, "H_moves_Å": [4.14], "film's_change": {"furthest_move": "O by 0.47 Å", "bonds_broken": "1 In–O"}, "saddle": {"its_unstable_mode_moves_most": "H", "hydrogen": [{"nearest_O_Å": 1.154, "next_O_Å": 1.34, "between_those_O_Å": 2.49, "nearest_O's_metals": "In at 2.18 Å (5 O), In at 2.23 Å (5 O), In at 2.39 Å (6 O)", "Bader_charge_e": 0.59}], "atoms_within_3.5_Å_of_the_moving_H_xyz": "H 0.00 0.00 0.00; O 0.43 -1.01 0.36; O -0.46 1.19 -0.40; In 1.30 1.11 -1.73; In 1.77 0.10 1.67; In -1.46 -2.06 -0.21; O 2.60 1.06 -0.01; In -2.68 1.24 0.21; O 0.43 0.82 3.04; Zn -0.29 3.16 0.31; O 1.84 -0.77 -2.51; O -3.12 -0.80 -0.56; O -0.20 -2.67 -1.88; In 1.71 -2.79 -0.58; O -2.30 1.00 2.24; O -1.69 -2.23 1.92; In -1.15 -0.50 3.17", "imaginary_wavenumber_cm⁻¹": 681}, "end": {"hydrogen_is": "a hydroxyl", "hydrogen": [{"nearest_O_Å": 0.971, "next_O_Å": 2.45, "between_those_O_Å": 3.4, "nearest_O's_metals": "Zn at 2.19 Å (4 O), In at 2.28 Å (5 O), In at 2.43 Å (6 O)", "Bader_charge_e": 0.55}]}, "end_over_the_start_eV": {"r²SCAN": 0.46, "HSE06": 0.45, "DD-PBE0": 0.45, "HISS": 0.44, "HSE06, relaxed": 0.44}, "barrier_eV": {"r²SCAN": 1.02, "HSE06": 1.1, "DD-PBE0": 1.1, "HISS": 1.25, "HSE06, relaxed": 1.09}, "barrier's_range_across_methods": {"eV": 0.23, "percent_of_their_mean": 21}, "zero-point_change_eV": -0.15, "other_saddles_that_slow_it": [{"over_r²SCAN's_highest_eV": {"r²SCAN": -0.02, "HSE06": -0.07, "DD-PBE0": -0.07, "HISS": -0.17}, "imaginary_wavenumber_cm⁻¹": 104, "zero-point_change_eV": -0.03, "prefactor_THz": {"100 °C": 16.0, "250 °C": 15.0, "400 °C": 15.0}}, {"over_r²SCAN's_highest_eV": {"r²SCAN": -0.06, "HSE06": -0.12, "DD-PBE0": -0.12, "HISS": -0.2}, "imaginary_wavenumber_cm⁻¹": 1012, "zero-point_change_eV": -0.13, "prefactor_THz": {"100 °C": 200.0, "250 °C": 76.0, "400 °C": 46.0}}], "rates": {"100 °C": {"prefactor_THz": 1300.0, "log10_of_the_rate_per_second": {"r²SCAN": -0.3, "HSE06": -0.7, "DD-PBE0": -0.7, "HISS": -2.0, "HSE06, relaxed": -0.6}, "range_in_decades": 1.7, "H's_rate_over_D's": 1.2}, "250 °C": {"prefactor_THz": 440.0, "log10_of_the_rate_per_second": {"r²SCAN": 3.5, "HSE06": 3.2, "DD-PBE0": 3.2, "HISS": 2.3, "HSE06, relaxed": 3.3}, "range_in_decades": 1.2, "H's_rate_over_D's": 1.2}, "400 °C": {"prefactor_THz": 250.0, "log10_of_the_rate_per_second": {"r²SCAN": 5.6, "HSE06": 5.4, "DD-PBE0": 5.3, "HISS": 4.7, "HSE06, relaxed": 5.4}, "range_in_decades": 0.9, "H's_rate_over_D's": 1.2}}, "notes": ["Its rates, and H's over D's (in r²SCAN), count the other saddles given too, while the barrier and the prefactor beside them are those of r²SCAN's highest alone. A height over it is from single points at both saddles, as the search left them, with spin tested only at a narrow gap. Relaxed HSE06 takes HSE06's."]}]}, {"charge": "−1", "start": {"hydrogen_is": "H on metal", "hydrogen": [{"nearest_O_Å": 2.305, "its_metals": "In at 1.79 Å (5 O), In at 2.24 Å (6 O)", "Bader_charge_e": -0.41}]}, "search": "85 relaxations at neighbouring places, 21 NEBs and 29 saddles", "ionising": "It can give electrons to the conduction band, as it becomes a hydroxyl. In r²SCAN the lowest such way found has its top 0.46 eV over the start. That is only an upper bound, and has no rate, since the band lies well over its true edge at this k-point. That way is lower than any hop that was found at this charge, so in r²SCAN it would probably ionise first.", "hops": [{"hop": "H moves among the metals", "saddles_on_the_way": 1, "H_moves_Å": [4.11], "film's_change": {"furthest_move": "O by 0.65 Å", "move_over_0.5_Å": "3 O", "bonds_broken": "1 Zn–O", "bonds_made": "1 In–O"}, "saddle": {"its_unstable_mode_moves_most": "H", "hydrogen": [{"nearest_O_Å": 2.229, "its_metals": "In at 1.98 Å (5 O), In at 2.24 Å (5 O), In at 2.45 Å (5 O)", "Bader_charge_e": -0.46}], "atoms_within_3.5_Å_of_the_moving_H_xyz": "H 0.00 0.00 0.00; In -1.97 0.20 0.01; O 1.81 -1.06 0.74; In 0.41 -0.19 2.20; O -1.13 1.78 -1.11; O -1.34 -1.41 -1.42; In -0.25 0.14 -2.43; In 0.22 -2.49 -0.21; O -1.34 1.05 2.01; O -0.57 -2.05 1.72; In 2.80 -0.64 -1.08; O 1.83 0.56 -2.56", "imaginary_wavenumber_cm⁻¹": 162}, "end": {"hydrogen_is": "H on metal", "hydrogen": [{"nearest_O_Å": 2.159, "its_metals": "In at 1.81 Å (5 O), In at 2.03 Å (5 O), In at 2.34 Å (6 O)", "Bader_charge_e": -0.44}]}, "end_over_the_start_eV": {"r²SCAN": 0.33, "HSE06": 0.33, "DD-PBE0": 0.32, "HISS": 0.34}, "barrier_eV": {"r²SCAN": 0.74, "HSE06": 0.72, "DD-PBE0": 0.72, "HISS": 0.76}, "barrier's_range_across_methods": {"eV": 0.04, "percent_of_their_mean": 6}, "zero-point_change_eV": -0.03, "rates": {"100 °C": {"prefactor_THz": 32.0, "log10_of_the_rate_per_second": {"r²SCAN": 3.6, "HSE06": 3.8, "DD-PBE0": 3.8, "HISS": 3.2}, "range_in_decades": 0.6, "H's_rate_over_D's": 1.3}, "250 °C": {"prefactor_THz": 28.0, "log10_of_the_rate_per_second": {"r²SCAN": 6.4, "HSE06": 6.5, "DD-PBE0": 6.5, "HISS": 6.1}, "range_in_decades": 0.4, "H's_rate_over_D's": 1.2}, "400 °C": {"prefactor_THz": 26.0, "log10_of_the_rate_per_second": {"r²SCAN": 7.9, "HSE06": 8.0, "DD-PBE0": 8.0, "HISS": 7.7}, "range_in_decades": 0.3, "H's_rate_over_D's": 1.2}}}, {"hop": "H moves among the metals", "saddles_on_the_way": 1, "H_moves_Å": [3.01], "film's_change": {"furthest_move": "O by 1.60 Å", "move_over_0.5_Å": "1 O", "bonds_broken": "2 In–O and 1 Zn–O", "bonds_made": "1 In–O"}, "saddle": {"its_unstable_mode_moves_most": "H", "hydrogen": [{"nearest_O_Å": 2.14, "its_metals": "In at 1.85 Å (5 O), Zn at 2.18 Å (4 O)", "Bader_charge_e": -0.38}], "atoms_within_3.5_Å_of_the_moving_H_xyz": "H 0.00 0.00 0.00; In 1.36 -0.99 0.78; O -1.14 0.48 -1.75; Zn -0.62 2.04 -0.45; O 0.18 -0.37 2.42; O 2.39 -0.01 -0.87; In 0.90 0.09 -2.42; O 1.16 2.58 0.48; O 0.35 -2.87 0.02; O -2.58 -0.09 1.44; In -3.05 0.23 -0.59; In -1.47 -1.56 2.50; O -2.55 2.27 0.16; O 2.73 0.35 2.12", "imaginary_wavenumber_cm⁻¹": 209}, "end": {"hydrogen_is": "H on metal", "hydrogen": [{"nearest_O_Å": 2.391, "its_metals": "Zn at 1.65 Å (3 O), In at 1.88 Å (4 O)", "Bader_charge_e": -0.43}]}, "end_over_the_start_eV": {"r²SCAN": 0.24, "HSE06": 0.31, "DD-PBE0": 0.31, "HISS": 0.36}, "barrier_eV": {"r²SCAN": 0.79, "HSE06": 0.92, "DD-PBE0": 0.92, "HISS": 1.11}, "barrier's_range_across_methods": {"eV": 0.32, "percent_of_their_mean": 35}, "zero-point_change_eV": -0.08, "rates": {"100 °C": {"prefactor_THz": 130.0, "log10_of_the_rate_per_second": {"HSE06": 1.7, "DD-PBE0": 1.7, "HISS": -0.9}, "range_in_decades": 2.5, "H's_rate_over_D's": 1.4}, "250 °C": {"prefactor_THz": 92.0, "log10_of_the_rate_per_second": {"HSE06": 5.1, "DD-PBE0": 5.1, "HISS": 3.3}, "range_in_decades": 1.8, "H's_rate_over_D's": 1.3}, "400 °C": {"prefactor_THz": 79.0, "log10_of_the_rate_per_second": {"HSE06": 7.0, "DD-PBE0": 7.0, "HISS": 5.6}, "range_in_decades": 1.4, "H's_rate_over_D's": 1.3}}, "notes": ["At the saddle, in r²SCAN, the highest filled level lies over the conduction edge or within 0.3 eV of it, so in a larger cell the band may take its electrons."]}], "notes": ["At the start, relaxing in HSE06 led to another structure, with a move of 0.6 Å, so that has no value."]}], "note_on_the_runs": "A run of rough relaxations has up to four, with the time of all and the steps of the longest.", "run_times": ["rough r²SCAN relaxations of a search, in our DFT code (175 atoms): 331 s on 8 vCPUs (AMD EPYC).", "rough r²SCAN relaxations of a search, in our DFT code, 28 runs (175 atoms): 176 to 1,664 s each on 4 vCPUs (AMD EPYC, Intel Xeon).", "rough r²SCAN bands, with their saddles and descents, in our DFT code, 34 runs (175 atoms): 150 to 4,790 s each on 8 vCPUs (AMD EPYC, Intel Xeon).", "r²SCAN saddle search and single point, in our DFT code, 6 runs (175 atoms): 367 to 731 s each on 8 vCPUs (Intel Xeon).", "single points in HSE06, DD-PBE0, HISS, with the search for lower states, in our DFT code, 10 runs (175 atoms): 41 to 106 s each on one H100.", "HSE06 saddle search and single point, in our DFT code, 5 runs (175 atoms): 32 to 43 s each on one H100.", "r²SCAN relaxation and single point, in our DFT code, 5 runs (175 atoms): 200 to 587 s each on 8 vCPUs (AMD EPYC, Intel Xeon).", "HSE06 relaxation and single point, in our DFT code, 5 runs (175 atoms): 26 to 41 s each on one H100.", "the whole cell's rough r²SCAN force constants, by finite differences, in our DFT code, 9 runs (175 atoms): 232 to 304 s each on one H100.", "rough r²SCAN bands, with their saddles and descents, in our DFT code, 4 runs (175 atoms): 423 to 2,212 s each on 4 vCPUs (AMD EPYC).", "single points in r²SCAN, HSE06, DD-PBE0, HISS, with the search for lower states, in our DFT code, 3 runs (175 atoms): 47 to 102 s each on one H100."]}